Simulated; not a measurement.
{"formula": "C14H14B2CuN2O8S4", "space_group": "P-1", "property": "refractive index and optical absorption", "method": {"name": "r²SCAN+rVV10 by independent particles, moved to HSE06's gap, without excitons, local fields, phonons or spin–orbit coupling", "program": "dft", "known_error": "We have no test on magnets, and in our tests on 54 other crystals with direct gaps over 1.2 eV, it missed the refractive index measured below the gap by 3% on average."}, "notes": ["In a magnet one shift for all transitions is crude, and those within an ion's own shell, which colour many such crystals, are missing. Local fields, which are strong in a molecule or a molecular ion, would lower the index most along its bonds, and can halve the birefringence, though they hardly changed a carbonate's.", "The onsets share the error of HSE06's gap. In our tests on nine magnetic oxides of copper, HSE06's gap was always wider than the measured one, by 1.4 eV on average.", "Coordinates of k are in the reciprocal axes of the conventional cell.", "The remaining notes are on the crystal's structure and ground state.", "Without a U, the gap in r²SCAN+rVV10 of a compound with moments on an open d shell can be several times too narrow.", "r²SCAN+rVV10 can choose the wrong magnetic order, or give one to a crystal that really has none."], "caution": "The crystal's structure or ground state is in some doubt; see the notes after the results.", "structure": {"cell": {"a": 3.738, "b": 9.873, "c": 13.408, "alpha": 100.13, "beta": 95.85, "gamma": 95.56}, "sites": [["N", "2i", 0.0398, 0.416, 0.7394], ["H", "2i", 0.1518, 0.6466, 0.1346], ["H", "2i", 0.1095, 0.8869, 0.6697], ["H", "2i", 0.1605, 0.5077, 0.786], ["H", "2i", 0.2284, 0.4741, 0.6121], ["H", "2i", 0.2738, 0.328, 0.362], ["H", "2i", 0.3712, 0.9295, 0.4226], ["H", "2i", 0.4324, 0.8775, 0.2375], ["Cu", "1a", 0, 0, 0], ["B", "2i", -0.0057, 0.2431, 0.4611], ["C", "2i", 0.068, 0.7322, 0.4229], ["C", "2i", 0.0779, 0.3921, 0.6397], ["C", "2i", 0.1386, 0.6768, 0.2157], ["C", "2i", 0.2539, 0.8302, 0.3774], ["C", "2i", 0.2903, 0.8026, 0.2738], ["C", "2i", 0.363, 0.2533, 0.1744], ["C", "2i", 0.5083, 0.2865, 0.0766], ["O", "2i", 0.1662, 0.8776, 0.5996], ["O", "2i", 0.2117, 0.3434, 0.4325], ["O", "2i", 0.2789, 0.6079, 0.9141], ["O", "2i", 0.4528, 0.3417, 0.2527], ["S", "2i", 0.0966, 0.1008, 0.1699], ["S", "2i", 0.3723, 0.1747, 0.9628]], "relaxed_in": "r²SCAN+rVV10", "starting_structure": "a measured one from the Crystallography Open Database"}, "values": {"refractive_index_at_long_wavelengths": 1.91, "electronic_permittivity": 3.66, "refractive_index_at_589_nm": 2.01, "refractive_index_at_589_nm_by_polarisation": {"at 37° from a": 1.7, "at 26° from c": 2.03, "at 45° from b": 2.26}, "birefringence_at_long_wavelengths": 0.487, "birefringence_at_589_nm": 0.561, "abbe_number": null, "onset_of_direct_absorption_at_1_per_μm_eV": 3.07, "onset_above_band_gap_eV": 0.96, "onset_of_direct_absorption_at_10_per_μm_eV": 3.44, "direct_absorption_at_589_nm_per_μm": 0, "efficiency_of_an_ideal_solar_cell_0.5_μm_thick_by_direct_absorption_percent": 6.5}, "ground_state": {"method": "r²SCAN+rVV10", "program": "dft", "energy_above_hull_meV_per_atom": 224, "magnetic_order": "ferromagnetic", "kind_of_order_is_decided_in_this_method": false}, "notes_on_the_results": {"notes": ["Every transition is moved up by 1.08 eV, which makes the least direct gap 2.16 eV, as in HSE06. The band gap in HSE06 is 2.11 eV, and without a phonon or the flip of a spin nothing is absorbed between the two.", "The transition across r²SCAN+rVV10's least direct gap, at a point near k = (0.09, 0.39, −0.01), is forbidden or nearly so: its Kane energy 2|p|²/m is under 0.01 eV. The first transition at that point whose mean Kane energy is 1 eV or more lies 1.67 eV higher.", "Direct absorption that is under 1 per μm, but can still matter in a thick piece, begins at the least direct gap of 2.16 eV.", "Some polarisation reaches 1 per μm at 2.41 eV, and each has done so by 3.08 eV. But they don't all reach it at once until 3.38 eV.", "Up to 9 eV, the mean ε₂, smoothed by 0.1 eV, has 5 peaks, of which the lowest in energy and the most prominent are 3.2 at 3.8 eV, 2.4 at 4.7 eV, 3.7 at 6.4 eV and 4.3 at 7.3 eV.", "The mean index rises by 0.0849 from 656 to 486 nm, for an Abbe number of 11.9, which doesn't count, since the crystal absorbs at or near those wavelengths.", "Sunlight (AM1.5G) offers 12.3 mA/cm² above the band gap of 2.11 eV, of which a film 500 nm thick on a mirror, with no reflection at its front, absorbs 4.0 by direct transitions. With only the radiative loss of a perfect absorber with that gap, a film's efficiency would be 6.5%.", "The remaining notes are on the crystal's structure and ground state.", "Its volume ends 6% smaller than in the measured structure from which it began. The calculation leaves out thermal and zero-point expansion.", "The magnetic order is undecided, since the lowest states are too close to rank with confidence."]}, "run_times": {"this_property": ["HSE06 single point with band energies (45 atoms, 20 k-points, bands at 6 k-points, spin-polarised): 48 s on 32 vCPUs (AMD EPYC).", "r²SCAN+rVV10 single point with independent-particle optics (45 atoms, 112 k-points, 28-point k-mesh for the optics, 203 bands, k·p interpolation between the k-points, spin-polarised): 97 s on 16 vCPUs (AMD EPYC).", "r²SCAN+rVV10 single point with independent-particle optics (45 atoms, 112 k-points, 1 k-point for the optics, 55 empty bands, spin-polarised): 1.7 min on 16 vCPUs (AMD EPYC).", "Together these used 79 vCPU-minutes."]}}